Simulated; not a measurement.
{"formula": "KCo2Cr3S8", "space_group": "C2/m", "property": "orbital make-up of the electronic states", "method": {"name": "r²SCAN, with Löwdin's projections of the states", "program": "our DFT code", "known_error": "In our tests on 61 crystals, our DFT code and VASP agreed within 0.05 eV on a centre and 1 point on a share nine times in ten, but another choice of orbitals often changes a share by 10 to 60% of itself, and typically moves a centre by 0.1 eV, or by 0.3 for an early metal's d and 0.7 for a metal's p."}, "notes": ["Our DFT code projects the states on free atoms' orbitals, made orthogonal by Löwdin's method, and our own script averages over energy, so counts and shares are approximate.", "A shell's centre is the mean energy of the middle 80% of its filled states, over all its element's atoms, and its marks are the means around their 10% and 90% points. Its count includes its share of the bonds, so a formally empty shell has one too.", "Energies are from the valence-band top, and states are counted down to −12 eV, or −17 for K 3p, Cr 3d and S 3p. A shell may have gaps between its marks, so its centre is a mean and needn't be a level. Weight in a distant band can pull a mark far out, and the centre too.", "The shares of the highest filled and the lowest empty state are means over any states that are degenerate with them. Those within 0.3 eV can differ, since a flatter band nearby can outweigh that state.", "The rest of the states lies in shells that aren't named, such as most elements' outer s, or in no orbital, as between the atoms. Most metals' empty p shells aren't projected on, so their neighbours' counts and shares take in part of that weight.", "The remaining notes are on the crystal's structure and ground state.", "r²SCAN can choose the wrong magnetic order, or give one to a crystal that really has none."], "caution": "The crystal's structure or ground state is in some doubt; see the notes after the results.", "values": {"filled_shells": {"K 3p": {"electrons_per_atom": 6.0, "centre_eV": -13.93, "lower_mark_eV": -14.3, "upper_mark_eV": -13.6}, "Co 3d": {"electrons_per_atom": 7.7, "centre_eV": -1.65, "lower_mark_eV": -4.1, "upper_mark_eV": -0.5}, "Cr 3d": {"electrons_per_atom": 4.8, "centre_eV": -2.21, "lower_mark_eV": -5.6, "upper_mark_eV": -0.6}, "S 3p": {"electrons_per_atom": 4.6, "centre_eV": -3.25, "lower_mark_eV": -5.5, "upper_mark_eV": -0.8}}, "shares_within_0.3_eV_of_the_valence_band_top_percent": {"S 3p": 54, "Co 3d": 26, "Cr 3d": 17, "the rest": 3}, "shares_within_0.3_eV_of_the_conduction_band_bottom_percent": {"Co 3d": 36, "S 3p": 31, "Cr 3d": 26, "the rest": 7}, "shares_of_the_highest_filled_state_percent": {"S 3p": 61, "Co 3d": 29, "Cr 3d": 8, "the rest": 2}, "shares_of_the_lowest_empty_state_percent": {"Co 3d": 34, "Cr 3d": 33, "S 3p": 27, "the rest": 6}}, "structure": {"cell": {"a": 17.839, "b": 3.385, "c": 8.34, "beta": 105.09}, "sites": [["K", "2a", 0, 0, 0], ["Co", "4i", 0.2057, 0, 0.8321], ["Cr", "2d", 0, 0.5, 0.5], ["Cr", "4i", 0.1579, 0, 0.4761], ["S", "4i", 0.0785, 0, 0.6625], ["S", "4i", 0.2608, 0, 0.3357], ["S", "4i", 0.32, 0, 0.0145], ["S", "4i", 0.4158, 0, 0.6836]], "relaxed_in": "r²SCAN", "starting_structure": "a calculated one, made by putting other elements into a structure from the Materials Project or the Crystallography Open Database and relaxing it with the learned potential PET-OMat"}, "ground_state": {"method": "r²SCAN", "program": "our DFT code", "energy_above_hull_meV_per_atom": 26, "magnetic_order": "antiferromagnetic"}, "notes_on_the_results": {"notes": ["The highest energy at which K 3p holds most of the states is −13.69 eV, with no empty range between that and the next filled states.", "The remaining notes are on the crystal's structure and ground state.", "In its magnetic order, a distortion shifts atoms by up to 0.05 Å, which is averaged out in the structure that is given.", "Without a U, the gap in r²SCAN of a compound with moments on an open d shell can be several times too narrow."]}, "run_times": {"this_property": ["Our DFT code, r²SCAN single point with density of states (28 atoms, 36 k-points, 441-point k-mesh for the density of states, spin-polarised): 12 min on 16 vCPUs (AMD EPYC)."]}}